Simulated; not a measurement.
{"formula": "Rb2Mg3Cl8", "space_group": "C2/m", "property": "electric field gradients and quadrupole couplings", "method": {"name": "r²SCAN+rVV10", "program": "dft", "known_error": "In our tests on 74 crystals, 83 quadrupole couplings of various elements lay typically 10% from the measured ones, and within 25% four times in five, though small ones can be far off."}, "notes": ["The gradients are for atoms at rest. Vzz is the tensor's principal value of largest size. A coupling is the size of eQVzz/h, for the isotope's tabulated quadrupole moment Q (Stone, IAEA, INDC(NDS)-0833, 2021). A site's number counts its element's sites in the structure's order.", "The remaining notes are on the crystal's structure and ground state.", "The gap of a halide in r²SCAN+rVV10 is typically 25 to 35% too narrow, by our tests."], "values": {"sites": {"Rb": {"Vzz_1e21_V_per_m2": -5.64, "asymmetry": 0.26, "isotope": "87Rb", "quadrupole_coupling_size_MHz": 18.2, "highest_NQR_line_MHz": 9.2}, "Mg1": {"Vzz_1e21_V_per_m2": 0.81, "asymmetry": 0.22, "isotope": "25Mg", "quadrupole_coupling_size_MHz": 3.91, "highest_NQR_line_MHz": 1.16}, "Mg2": {"Vzz_1e21_V_per_m2": -0.48, "asymmetry": 0.64, "isotope": "25Mg", "quadrupole_coupling_size_MHz": 2.32, "highest_NQR_line_MHz": 0.652}, "Cl1": {"Vzz_1e21_V_per_m2": -1.75, "asymmetry": 0.08, "Vzz_axis": "at 55° to its shortest bond (to Mg)", "isotope": "35Cl", "quadrupole_coupling_size_MHz": 3.46, "highest_NQR_line_MHz": 1.73}, "Cl2": {"Vzz_1e21_V_per_m2": -6.28, "asymmetry": 0.37, "Vzz_axis": "at 87° to its shortest bond (to Mg)", "isotope": "35Cl", "quadrupole_coupling_size_MHz": 12.4, "highest_NQR_line_MHz": 6.34}, "Cl3": {"Vzz_1e21_V_per_m2": -5.66, "asymmetry": 0.38, "Vzz_axis": "at 83° to its shortest bond (to Mg)", "isotope": "35Cl", "quadrupole_coupling_size_MHz": 11.2, "highest_NQR_line_MHz": 5.72}}}, "structure": {"cell": {"a": 15.525, "b": 7.48, "c": 6.45, "beta": 107.22}, "sites": [["Rb", "4i", 0.2624, 0, 0.83], ["Mg", "2a", 0, 0, 0], ["Mg", "4h", 0, 0.2609, 0.5], ["Cl", "4i", 0.0929, 0, 0.3965], ["Cl", "4i", 0.3981, 0, 0.5486], ["Cl", "8j", 0.0908, 0.2318, 0.8871]], "relaxed_in": "r²SCAN+rVV10", "starting_structure": "a calculated one from the Alexandria database"}, "ground_state": {"method": "r²SCAN+rVV10", "program": "dft", "energy_above_hull_meV_per_atom": 37, "magnetic_order": "none"}, "notes_on_the_results": {"notes": ["By Löwdin's projections, Cl1's p orbital along the axis of Vzz holds 1.93 electrons, and the two across it 1.91 each on average; Cl2's p orbital along the axis of Vzz holds 1.97 electrons, and the two across it 1.90 each on average; Cl3's p orbital along the axis of Vzz holds 1.97 electrons, and the two across it 1.91 each on average. These counts move charge from anions to cations, so they compare only between sites with like neighbours, and to about 0.03 electron. In our tests an imbalance of under 0.2 electron followed the gradient poorly."]}, "run_times": {"this_property": ["r²SCAN+rVV10 single point with electric field gradients (13 atoms, 120 k-points): 9 s on 16 vCPUs (Intel Xeon).", "r²SCAN+rVV10 single point (13 atoms, 120 k-points): 14 s on 16 vCPUs (Intel Xeon).", "Together these used 6.1 vCPU-minutes."]}}